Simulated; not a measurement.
{"formula": "YGaIrO6", "space_group": "P-31c", "property": "band gap", "method": {"name": "HSE06, without phonons or spin–orbit coupling", "program": "dft", "known_error": "In our one test on a magnet of a 4d or 5d metal HSE06's gap was about 2 eV wider than the measured one, and in 44 magnetic insulators of 3d metals it missed by 0.7 eV on average."}, "notes": ["Whether the gap is direct is judged in the zone of the magnetic cell, which is twice as large as the crystal's primitive cell and folds its bands.", "Spin–orbit coupling, which is left out, may change this gap.", "The remaining notes are on the crystal's structure and ground state.", "The magnetic orders were compared without spin–orbit coupling, which is strong on Ir, and can change which is lowest.", "r²SCAN can choose the wrong magnetic order, or give one to a crystal that really has none."], "caution": "Some of these results are doubtful; see the notes after them.", "values": {"band_gap_eV": 1.72, "gap_type": "indirect", "least_direct_gap_eV": 1.91, "band_gap_with_spin_orbit_eV": null}, "structure": {"cell": {"a": 5.103, "c": 9.691}, "sites": [["Y", "2b", 0, 0, 0], ["Ga", "2c", "1/3", "2/3", 0.25], ["Ir", "2d", "2/3", "1/3", 0.25], ["O", "12i", 0.0074, 0.364, 0.6407]], "relaxed_in": "r²SCAN", "starting_structure": "a calculated one from the Alexandria database"}, "ground_state": {"method": "r²SCAN", "program": "dft", "energy_above_hull_meV_per_atom": 34, "band_gap_eV": 0.54, "band_gap_with_spin_orbit_eV": 0.5, "magnetic_order": "antiferromagnetic", "kind_of_order_is_decided_in_this_method": false}, "notes_on_the_results": {"notes": ["HSE06 can hold up moments and open a false gap in a compound of a 4d or 5d metal that is really a metal, as many ruthenates and molybdates are.", "HSE06 with spin–orbit coupling isn't set up here for magnets. The change that the coupling makes in r²SCAN would leave a gap of 1.68 eV, but what it does to this partly filled shell there needn't hold in HSE06.", "The remaining notes are on the crystal's structure and ground state.", "The magnetic order is undecided, since the states that were compared may fill their orbitals differently."]}, "run_times": {"this_property": ["HSE06 single point with band energies (36 atoms, 16 k-points, bands at 8 k-points, spin-polarised): 2.1 min on 16 vCPUs (AMD EPYC)."]}}